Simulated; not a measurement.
{"formula": "AgHg2GaF8", "space_group": "C2/m", "property": "electric field gradients and quadrupole couplings", "method": {"name": "r²SCAN", "program": "dft", "known_error": "These runs use's own PAW data, which differ from the ground state's."}, "notes": ["The gradients are for atoms at rest. Vzz is the tensor's principal value of largest size. A coupling is the size of eQVzz/h, for the isotope's tabulated quadrupole moment Q (Stone, IAEA, INDC(NDS)-0833, 2021). A site's number counts its element's sites in the structure's order.", "Spin–orbit coupling is left out, which can move the gradients at and beside Hg. In our tests it moved some heavy elements' by next to nothing, and Bi's in Bi₂Se₃ by over half.", "We haven't compared a gradient at Hg with measurement, so the known error doesn't cover it.", "The remaining notes are on the crystal's structure and ground state.", "r²SCAN puts Cu's and Ag's filled d levels too high, so such a compound's gap is typically 1 to 2 eV too narrow, and can close."], "caution": "Some of these results are doubtful; see the notes after them.", "structure": {"cell": {"a": 7.073, "b": 7.04, "c": 7.135, "beta": 94.97}, "sites": [["Ag", "2a", 0, 0, 0], ["Hg", "4i", 0.4519, 0, 0.745], ["Ga", "2c", 0, 0, 0.5], ["F", "4i", 0.2713, 0, 0.4784], ["F", "4i", 0.3169, 0, 0.0254], ["F", "8j", 0.0365, 0.1823, 0.6925]], "relaxed_in": "r²SCAN", "starting_structure": "a calculated one from the Alexandria database"}, "values": {"sites": {"Ag": {"Vzz_1e21_V_per_m2": 10.3, "asymmetry": 0.76}, "Hg": {"Vzz_1e21_V_per_m2": -18.2, "asymmetry": 0.32, "Vzz_axis": "towards a neighbouring F", "isotope": "201Hg", "quadrupole_coupling_size_MHz": 171, "highest_NQR_line_MHz": 86.7}, "Ga": {"Vzz_1e21_V_per_m2": 4.02, "asymmetry": 0.4, "isotope": "69Ga", "quadrupole_coupling_size_MHz": 16.6, "highest_NQR_line_MHz": 8.52}, "F1": {"Vzz_1e21_V_per_m2": -10.4, "asymmetry": 0.86}, "F2": {"Vzz_1e21_V_per_m2": -9.43, "asymmetry": 0.53}, "F3": {"Vzz_1e21_V_per_m2": 10.1, "asymmetry": 0.41}}}, "ground_state": {"method": "r²SCAN", "program": "dft", "energy_above_hull_meV_per_atom": 44, "magnetic_order": "none"}, "notes_on_the_results": {"notes": ["Where the asymmetry is near 1, Vzz's sign and axis say little."]}, "run_times": {"this_property": ["r²SCAN single point with electric field gradients (12 atoms, 256 k-points): 48 s on 4 vCPUs (Intel Xeon)."]}}